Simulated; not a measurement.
{"series": "Core levels of the products of the adsorption of the compounds MF6 on bare cubic TaN(100), distorted", "what_changes": "the central atom M", "about": "These values are gathered from the members' own records, and the series may have further members that aren't given here. A pair of members is compared in the methods that have both. The methods disagree on it if two put it in opposite orders, each by more than any stated margin, and it's otherwise too close to tell if one is within that margin. Signs are counted likewise. A percentage is null where the mean size is within the margin. Agreement between methods doesn't show that they're right.", "quantities": [{"quantity": "shift of the named atom's line from the free molecule's, in eV", "methods_and_checks": ["Plane-wave PAW DFT in VASP 6.6.1, as the difference of total energies with and without a core hole, corrected on a surface for the hole's periodic images. Each functional takes the same structure, which r²SCAN+rVV10 in our DFT code relaxed, mostly from a learned potential's proposal. Each element's binding energies are tied to one measured line, so the functionals' agreement on their size shows little, and it's their changes between members that test them. The runs have a frozen core, and on our test molecules r²SCAN's 2p shifts of Al, Si, P and S were on average 6 to 7% larger than all-electron PySCF's, by up to 0.6 eV, and some metals' were off by as large a share or more. A small shift whose initial- and final-state parts nearly cancel can be off by a larger one. A member with unlike atoms of an element gives the sort that its note names. Unless the quantity names an element, that atom can be of another element from one member to the next, as the one that binds comes first. Outside metals each face has its own zero, its vacuum level, so a change of binding energy between faces includes that of their potentials, and spectra wouldn't show it as it stands. Members can differ in their site and coverage, and their own records have the known errors."], "members": [{"member": "SF6", "note": "2p3/2 of S in F2S, bonded to 2 F, and to Ta of the surface; counted from free SF6's S bonded to 6 F; its own record has a doubt; its sort is unchecked against measurements. Here the slab is probably too thin or too distorted, so Ta's lines may be off by 0.8 eV, which can be most of a shift, and others are less sure.", "r²SCAN": -11.36, "RPBE": -11.07, "PBEsol": -10.73}, {"member": "MoF6", "note": "3d5/2 of Mo in F6Mo, bonded to 6 F, and to N and Ta of the surface; counted from free MoF6's Mo bonded to 6 F; its own record has a doubt; its sort is unchecked against measurements. Here the slab is probably too thin or too distorted, so Ta's lines may be off by 0.8 eV, which can be most of a shift, and others are less sure.", "r²SCAN": -10.62, "RPBE": -10.1, "PBEsol": -9.76}], "agreement": {"margin": 0.1, "all methods": {"on_each_member's_sign": {"agree": 2, "disagree": 0}, "on_each_pair's_order": {"agree": 1, "disagree": 0}}, "RPBE against r²SCAN": {"on_each_member's_sign": {"agree": 2, "disagree": 0}, "on_each_pair's_order": {"agree": 1, "disagree": 0}, "mean_difference": 0.405, "mean_absolute_difference_as_percent_of_the_mean_size": 3.7, "mean_absolute_difference_in_changes_between_members_as_percent_of_their_mean_size": 31.1}, "PBEsol against r²SCAN": {"on_each_member's_sign": {"agree": 2, "disagree": 0}, "on_each_pair's_order": {"agree": 1, "disagree": 0}, "mean_difference": 0.745, "mean_absolute_difference_as_percent_of_the_mean_size": 6.8, "mean_absolute_difference_in_changes_between_members_as_percent_of_their_mean_size": 31.1}}}, {"quantity": "F 1s binding energy from the Fermi level, in eV", "methods_and_checks": ["Plane-wave PAW DFT in VASP 6.6.1, as the difference of total energies with and without a core hole, corrected on a surface for the hole's periodic images. Each functional takes the same structure, which r²SCAN+rVV10 in our DFT code relaxed, mostly from a learned potential's proposal. Each element's binding energies are tied to one measured line, so the functionals' agreement on their size shows little, and it's their changes between members that test them. The runs have a frozen core, and on our test molecules r²SCAN's 2p shifts of Al, Si, P and S were on average 6 to 7% larger than all-electron PySCF's, by up to 0.6 eV, and some metals' were off by as large a share or more. A small shift whose initial- and final-state parts nearly cancel can be off by a larger one. A member with unlike atoms of an element gives the sort that its note names. Unless the quantity names an element, that atom can be of another element from one member to the next, as the one that binds comes first. Outside metals each face has its own zero, its vacuum level, so a change of binding energy between faces includes that of their potentials, and spectra wouldn't show it as it stands. Members can differ in their site and coverage, and their own records have the known errors."], "members": [{"member": "SF6", "note": "1s of F, bonded to Ta of the surface; its own record has a doubt; its sort is unchecked against measurements. Here the slab is probably too thin or too distorted, so Ta's lines may be off by 0.8 eV, which can be most of a shift, and others are less sure.", "r²SCAN": 684.21, "RPBE": 684.17, "PBEsol": 684.2}, {"member": "MoF6", "note": "1s of F in F6Mo, bonded to Mo, and to Ta of the surface; its own record has a doubt; its sort is unchecked against measurements. Here the slab is probably too thin or too distorted, so Ta's lines may be off by 0.8 eV, which can be most of a shift, and others are less sure.", "r²SCAN": 684.74, "RPBE": 684.69, "PBEsol": 684.81}], "agreement": {"margin": 0.1, "all methods": {"on_each_member's_sign": {"agree": 2, "disagree": 0}, "on_each_pair's_order": {"agree": 1, "disagree": 0}}, "RPBE against r²SCAN": {"on_each_member's_sign": {"agree": 2, "disagree": 0}, "on_each_pair's_order": {"agree": 1, "disagree": 0}, "mean_difference": -0.045, "mean_absolute_difference_as_percent_of_the_mean_size": 0.0, "mean_absolute_difference_in_changes_between_members_as_percent_of_their_mean_size": 1.9}, "PBEsol against r²SCAN": {"on_each_member's_sign": {"agree": 2, "disagree": 0}, "on_each_pair's_order": {"agree": 1, "disagree": 0}, "mean_difference": 0.03, "mean_absolute_difference_as_percent_of_the_mean_size": 0.0, "mean_absolute_difference_in_changes_between_members_as_percent_of_their_mean_size": 15.1}}}, {"quantity": "shift from the substrate's own line, of a surface atom that the species has changed, in eV", "methods_and_checks": ["Plane-wave PAW DFT in VASP 6.6.1, as the difference of total energies with and without a core hole, corrected on a surface for the hole's periodic images. Each functional takes the same structure, which r²SCAN+rVV10 in our DFT code relaxed, mostly from a learned potential's proposal. Each element's binding energies are tied to one measured line, so the functionals' agreement on their size shows little, and it's their changes between members that test them. The runs have a frozen core, and on our test molecules r²SCAN's 2p shifts of Al, Si, P and S were on average 6 to 7% larger than all-electron PySCF's, by up to 0.6 eV, and some metals' were off by as large a share or more. A small shift whose initial- and final-state parts nearly cancel can be off by a larger one. A member with unlike atoms of an element gives the sort that its note names. Unless the quantity names an element, that atom can be of another element from one member to the next, as the one that binds comes first. Outside metals each face has its own zero, its vacuum level, so a change of binding energy between faces includes that of their potentials, and spectra wouldn't show it as it stands. Members can differ in their site and coverage, and their own records have the known errors."], "members": [{"member": "SF6", "note": "4f7/2 of surface Ta bonded to 5 N, and to F of the species; its own record has a doubt; its sort is unchecked against measurements. Here the slab is probably too thin or too distorted, so Ta's lines may be off by 0.8 eV, which can be most of a shift, and others are less sure.", "r²SCAN": 0.32, "RPBE": 0.23, "PBEsol": 0.21}, {"member": "MoF6", "note": "4f7/2 of surface Ta bonded to 5 N, and to F and Mo of the species; its own record has a doubt; its sort is unchecked against measurements. Here the slab is probably too thin or too distorted, so Ta's lines may be off by 0.8 eV, which can be most of a shift, and others are less sure.", "r²SCAN": 0.4, "RPBE": 0.28, "PBEsol": 0.23}], "agreement": {"margin": 0.1, "all methods": {"on_each_member's_sign": {"agree": 2, "disagree": 0}, "on_each_pair's_order": {"agree": 0, "disagree": 0, "too_close_to_tell": 1}}, "RPBE against r²SCAN": {"on_each_member's_sign": {"agree": 2, "disagree": 0}, "on_each_pair's_order": {"agree": 0, "disagree": 0, "too_close_to_tell": 1}, "mean_difference": -0.105, "mean_absolute_difference_as_percent_of_the_mean_size": 29.2, "mean_absolute_difference_in_changes_between_members_as_percent_of_their_mean_size": null}, "PBEsol against r²SCAN": {"on_each_member's_sign": {"agree": 2, "disagree": 0}, "on_each_pair's_order": {"agree": 0, "disagree": 0, "too_close_to_tell": 1}, "mean_difference": -0.14, "mean_absolute_difference_as_percent_of_the_mean_size": 38.9, "mean_absolute_difference_in_changes_between_members_as_percent_of_their_mean_size": null}}}]}